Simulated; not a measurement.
{"title": "On ScF₃(100) at its sixfold site, one Sc atom takes 2 NMe₂ in exchange for the surface's halide", "sort": "ligand exchange", "process": "A model of a step in thermal atomic layer etching. Materials and reagents are varied systematically, so this pair needn't be a known or workable etch.", "surface": "ScF₃(100) at its sixfold site. The reacting atom is one of the top Sc atoms, chosen for its bonds to F. It starts with 6 F as neighbours, of which 1 F is terminal.", "notation": "Each energy is that of its equation's right side less the left, so it's negative where energy is released. What isn't in square brackets is a gas. NMe₂ is dimethylamide.", "series": [{"series": "On fluorides and fluorinated surfaces, a metal atom takes 2 NMe₂ in exchange for the surface's halide", "what_changes": "the surface", "here": "ScF₃(100) at its sixfold site"}, {"series": "On ScF₃(100) at its sixfold site, one Sc atom takes 2 of an anionic ligand in exchange for the surface's halide", "what_changes": "the ligand", "here": "NMe₂"}, {"series": "On ScF₃(100) at its sixfold site, one Sc atom takes one NMe₂ after another", "what_changes": "their number", "here": 2}], "method": {"slab": "The slab was cut from the crystal, at r²SCAN+rVV10's lattice, as a stoichiometric and nonpolar one whose ending the learned potential PET-MAD chose. Both its sides were relaxed in r²SCAN+rVV10 before its lowest atoms were held. For this record DFT relaxed all but the 35 held atoms of the slab's 120 (Sc₃₀F₉₀), in a periodic cell of 12.72 by 12.72 Å at 90° (1.62 nm²) that is 32.5 Å high.", "dft": "Plane-wave PAW DFT in our DFT code, with a cutoff of 570 eV (around which the plane waves fade out), the Γ point alone, Gaussian smearing of 0.02 eV and a dipole correction. Each gas is one molecule in a box, at the same cutoff. Structures were converged on r²SCAN+rVV10's own forces, to 0.03 eV/Å unless a doubt says otherwise, by our optimiser, in which a learned potential only chooses the next point. Each energy is then a single point with a search for lower electronic states, magnetic ones included. The values in HSE06-D3(BJ), rev-vdW-DF2, RPBE and ωB97M-V are such single points on r²SCAN+rVV10's structures, and not those methods' own minima or saddles. RPBE has no dispersion term, so can put a state that dispersion binds, as it does a large adsorbed molecule, far too high.", "search": "Each changed surface was searched with the potential PET-MAD-S 1.6, learned from r²SCAN without spin, with D3(BJ) added, in 144 to 672 relaxations from random starts, short hot dynamics, ligands placed anew and hops of anions. Only forms in which every ligand is whole and bonded to the reacting atom, and no other metal atom has moved by over 1.6 Å, were counted. Those counts include a deeper search, from new starts and with more moves of anions, for the surface with 2 NMe₂ on its Sc atom and 2 F fewer and the surface without its Sc atom and 3 F. The vacancy was also searched without the limit on moves, which gained 0.1 eV at most. Molecules' shapes and spins were searched with the learned potential OrbMol-v2. DFT relaxed the lowest one or few of each, and its own lowest is given. A lower form may exist.", "crystal": "The bulk crystal is ScF₃ in the space group Pm-3m, relaxed in r²SCAN+rVV10, with a 5×5×5 mesh of k-points."}, "known_errors": ["This sort missed our check against the temperatures at which chlorosilanes and TiCl₄ begin to etch fluoride powders, which tests only an order. Over 17 cases, the energy of an atom's whole removal from one flat face in r²SCAN+rVV10 put 28 of 38 like pairs (74%) in the measured order, where the mark was 75% and chance gives 50%. Those cases rest on seven slabs, and no other ligand or sort of surface was tested.", "A search with twice the effort and another seed led DFT to a form of one of the changed surfaces over 0.1 eV lower in 11 of 46 repeated cases (by up to 1.33 eV). Those repeats were made without any deeper search. On halides, slabs with 1.5 to 2.1 times the atoms changed 12 cases' energies by 0.076 eV on average (2.1% of their mean size), and by at most 0.22. VASP, on the same structures and where it found the same total moments, changed 26 cases' energies by 0.035 eV on average (1.3% of their mean size), and by at most 0.18. A finer k-mesh changed 24 cases' energies by 0.007 eV on average (0.2% of their mean size), and by at most 0.08.", "With two or more ligands on the atom, one search alone can miss a far lower form. ", "Molecules and crystals passed our check of the changes between like cases, against measured or tabulated enthalpies, which include the vibrations that these energies lack. r²SCAN+rVV10's mean errors, with their shares of the enthalpies' mean size, were 0.17 eV (5%) for 19 sublimations of halides, 0.10 eV (9%) for 13 gaseous dimers and adducts, 0.31 eV (33%) for 9 gas reactions that each exchange two to four F for Cl (half of it from InF₃ alone) and 0.33 eV (35%) for 4 reactions that form gaseous acetylacetonates. In the first two groups its values mostly lie above the enthalpies. On r²SCAN+rVV10's structures the four shares were 4, 8, 50 and 52% in HSE06-D3(BJ); 11, 10, 39 and 46% in rev-vdW-DF2; 43, 42, 41 and 53% in RPBE; 4, 5, 35 and 24% in ωB97M-V.", "Energies are electronic ones, extrapolated to no smearing, with no zero-point, thermal or entropy terms and no spin–orbit coupling. They hold for this slab and coverage, and the slab's size wasn't varied for this case.", "These are differences between minima. No barrier was calculated, nor any decomposition of the ligands, and each gas is the one written molecule, though some would condense or form larger ones."], "doubts": ["Some of these results are doubtful; see the notes after them."], "values": [{"quantity": "energy to take up the last ligand from its acid", "definition": "[the surface with 1 NMe₂ on its Sc atom and 1 F fewer] + HNMe₂ → [the surface with 2 NMe₂ on its Sc atom and 2 F fewer] + HF", "eV": {"r²SCAN+rVV10": 1.34, "HSE06-D3(BJ)": 1.31, "rev-vdW-DF2": 1.37, "RPBE": 2.03, "ωB97M-V": 1.34}, "agreement": "The 4 methods with dispersion agree on the sign, and span 0.06 eV, or 4% of r²SCAN+rVV10's value. RPBE, without dispersion, has the same sign as r²SCAN+rVV10."}, {"quantity": "energy for the atom to leave with its ligands", "definition": "[the surface with 2 NMe₂ on its Sc atom and 2 F fewer] → [the surface without its Sc atom and 3 F] + ScF(NMe₂)₂", "eV": {"r²SCAN+rVV10": 4.73, "HSE06-D3(BJ)": 5.1, "rev-vdW-DF2": 4.31, "RPBE": 3.08, "ωB97M-V": 4.84}, "agreement": "The 4 methods with dispersion agree on the sign, and span 0.79 eV, or 17% of r²SCAN+rVV10's value. RPBE, without dispersion, has the same sign as r²SCAN+rVV10."}, {"quantity": "energy for the atom to leave as its plain halide", "definition": "[the starting surface] → [the surface without its Sc atom and 3 F] + ScF₃", "eV": {"r²SCAN+rVV10": 4.58, "HSE06-D3(BJ)": 5.08, "rev-vdW-DF2": 4.35, "RPBE": 4.2, "ωB97M-V": 4.59}, "agreement": "The 4 methods with dispersion agree on the sign, and span 0.73 eV, or 16% of r²SCAN+rVV10's value. RPBE, without dispersion, has the same sign as r²SCAN+rVV10."}, {"quantity": "energy of the whole removal from this site", "definition": "[the starting surface] + 2 HNMe₂ → [the surface without its Sc atom and 3 F] + ScF(NMe₂)₂ + 2 HF", "eV": {"r²SCAN+rVV10": 7.18, "HSE06-D3(BJ)": 7.56, "rev-vdW-DF2": 6.84, "RPBE": 6.86, "ωB97M-V": 7.23}, "agreement": "The 4 methods with dispersion agree on the sign, and span 0.72 eV, or 10% of r²SCAN+rVV10's value. RPBE, without dispersion, has the same sign as r²SCAN+rVV10."}, {"quantity": "energy of the whole removal from the bulk crystal", "definition": "[one Sc atom's share of the bulk crystal] + 2 HNMe₂ → ScF(NMe₂)₂ + 2 HF", "eV": {"r²SCAN+rVV10": 6.37, "HSE06-D3(BJ)": 6.19, "rev-vdW-DF2": 5.77, "RPBE": 5.14, "ωB97M-V": 6.43}, "agreement": "The 4 methods with dispersion agree on the sign, and span 0.66 eV, or 10% of r²SCAN+rVV10's value. RPBE, without dispersion, has the same sign as r²SCAN+rVV10."}, {"quantity": "energy to take up the last ligand from another reagent", "definition": "[the surface with 1 NMe₂ on its Sc atom and 1 F fewer] + Ga(NMe₂)₃ → [the surface with 2 NMe₂ on its Sc atom and 2 F fewer] + GaF(NMe₂)₂", "eV": {"r²SCAN+rVV10": 0.61, "HSE06-D3(BJ)": 0.62, "rev-vdW-DF2": 0.68, "RPBE": 1.12, "ωB97M-V": 0.65}, "agreement": "The 4 methods with dispersion agree on the sign, and span 0.07 eV, or 11% of r²SCAN+rVV10's value. RPBE, without dispersion, has the same sign as r²SCAN+rVV10."}, {"quantity": "energy of the whole removal from this site by that reagent", "definition": "[the starting surface] + 2 Ga(NMe₂)₃ → [the surface without its Sc atom and 3 F] + ScF(NMe₂)₂ + 2 GaF(NMe₂)₂", "eV": {"r²SCAN+rVV10": 5.71, "HSE06-D3(BJ)": 6.2, "rev-vdW-DF2": 5.46, "RPBE": 5.03, "ωB97M-V": 5.84}, "agreement": "The 4 methods with dispersion agree on the sign, and span 0.74 eV, or 13% of r²SCAN+rVV10's value. RPBE, without dispersion, has the same sign as r²SCAN+rVV10."}], "notes": ["In the search for the surface with 2 NMe₂ on its Sc atom and 2 F fewer, the learned potential met a form 0.25 eV below its own lowest, in which a ligand broke up or bonded to another atom than a metal's, and which DFT didn't calculate. That form was passed over, so the state may be metastable."], "states": {"about": "All of these are r²SCAN+rVV10's, unless a key names another method. An atom's number is its place in the cell, and a bonded neighbour is any atom within about 1.3 times the sum of the covalent radii. A slab's gap and edges are those of the whole thin slab at its k-points, surface states and underside included, so they aren't the material's own. Where a molecule has no bound empty level, its LUMO is a state of its box. The dipole is the whole cell's, and is positive where its positive end is on top. Numbers differ from state to state. Positions are those of the reacting atom, its ligands and their bonded neighbours, or of the atoms around a vacancy, with the vacuum along +z.", "each": [{"state": "the starting surface", "formula": "Sc₃₀F₉₀", "bonded_neighbours_Å": {"Sc30": "F115 1.83, F93 2.07, F106 2.07, F110 2.07, F92 2.07, F90 2.15"}, "bonds_that_tie_it_to_the_surface_Å": {"Sc30": [2.07, 2.07, 2.07, 2.07, 2.15]}, "bader_charges_e": {"Sc30": 2.25}, "gap_eV": {"r²SCAN+rVV10": 5.96, "HSE06-D3(BJ)": 7.66}, "band_edges_from_the_vacuum_eV": {"r²SCAN+rVV10": {"highest_filled": -10.08, "lowest_empty": -4.12}, "HSE06-D3(BJ)": {"highest_filled": -11.18, "lowest_empty": -3.52}}, "dipole_e_Å": 0.01, "positions_Å": "Sc30 0.02 -0.01 16.37; F90 0.09 -0.13 14.22; F92 -1.93 0.63 16.08; F93 -0.62 -1.97 16.28; F106 1.97 -0.67 16.30; F110 0.68 1.93 16.11; F115 -0.08 0.12 18.19"}, {"state": "the surface with 1 NMe₂ on its Sc atom and 1 F fewer", "formula": "Sc₃₀C₂H₆NF₈₉", "other_starts_relaxed_by_dft_lie_higher_by_eV": [0.16, 0.16, 0.24], "bonded_neighbours_Å": {"Sc30": "F110 2.01, F106 2.04, F92 2.05, F90 2.07, F93 2.18, N120 2.23"}, "bonds_that_tie_it_to_the_surface_Å": {"Sc30": [2.01, 2.04, 2.05, 2.07, 2.18]}, "ligands'_bonds_to_metal_atoms_Å": ["NMe₂: N120–Sc29 2.31, N120–Sc30 2.23"], "rise_from_its_starting_place_Å": -0.29, "bader_charges_e": {"Sc30": 2.23, "N120": -1.26, "sum over the ligands": -0.58}, "gap_eV": {"r²SCAN+rVV10": 3.27, "HSE06-D3(BJ)": 4.6}, "dipole_e_Å": 0.61}, {"state": "the surface with 2 NMe₂ on its Sc atom and 2 F fewer", "formula": "Sc₃₀C₄H₁₂N₂F₈₈", "other_starts_relaxed_by_dft_lie_higher_by_eV": [0.07, 0.21, 0.4], "bonded_neighbours_Å": {"Sc30": "F93 2.05, F109 2.06, F92 2.06, F90 2.08, N119 2.22, N128 2.37"}, "bonds_that_tie_it_to_the_surface_Å": {"Sc30": [2.05, 2.06, 2.06, 2.08]}, "ligands'_bonds_to_metal_atoms_Å": ["NMe₂: N119–Sc23 2.33, N119–Sc30 2.22", "NMe₂: N128–Sc27 2.22, N128–Sc30 2.37"], "rise_from_its_starting_place_Å": -0.25, "bader_charges_e": {"Sc30": 2.19, "N119": -1.26, "N128": -1.25, "sum over the ligands": -1.19}, "gap_eV": {"r²SCAN+rVV10": 3.31, "HSE06-D3(BJ)": 4.64}, "band_edges_from_the_vacuum_eV": {"r²SCAN+rVV10": {"highest_filled": -6.56, "lowest_empty": -3.25}, "HSE06-D3(BJ)": {"highest_filled": -7.25, "lowest_empty": -2.62}}, "dipole_e_Å": 0.8, "positions_Å": "Sc23 -3.47 1.15 15.90; Sc27 3.68 -1.21 15.93; Sc30 -0.19 0.07 16.13; F90 0.53 -0.25 14.20; F92 -1.77 0.56 14.90; F93 -0.74 -1.91 16.19; F109 0.62 1.96 16.07; N119 -1.85 0.62 17.49; C120 -2.35 -0.46 18.36; C121 -1.55 1.77 18.36; H122 -3.26 -0.17 18.90; H123 -1.60 -0.73 19.13; H124 -2.58 -1.35 17.79; H125 -2.44 2.15 18.87; H126 -1.13 2.60 17.79; H127 -0.83 1.50 19.15; N128 1.87 -0.60 17.08; C129 2.28 0.52 17.96; C130 1.54 -1.72 17.99; H131 2.59 1.39 17.39; H132 3.11 0.24 18.62; H133 1.46 0.82 18.63; H134 1.22 -2.60 17.43; H135 0.75 -1.44 18.69; H136 2.40 -2.02 18.60"}, {"state": "HNMe₂", "formula": "C₂H₇N", "bonded_neighbours_Å": {"H1": "N2 1.01"}, "bader_charges_e": {"H1": 0.34, "N2": -1.03}}, {"state": "HF", "formula": "HF", "bonded_neighbours_Å": {"H1": "F2 0.92"}, "bader_charges_e": {"H1": 0.72, "F2": -0.72}}, {"state": "the surface without its Sc atom and 3 F", "formula": "Sc₂₉F₈₇", "other_starts_relaxed_by_dft_lie_higher_by_eV": [0.13, 0.51, 0.78], "bonded_neighbours_Å": {"F88": "Sc20 1.85", "F90": "Sc23 2.02, Sc24 2.17", "F111": "Sc27 1.95, Sc17 2.05", "Sc27": "F111 1.95, F102 2.03, F103 2.04, F97 2.08, F108 2.09, F96 2.12", "Sc21": "F63 1.96, F104 2.03, F92 2.07, F105 2.10, F107 2.10, F91 2.10", "Sc28": "F110 1.83, F106 2.11, F83 2.11, F103 2.11, F99 2.13, F104 2.16", "Sc24": "F72 1.96, F108 2.04, F98 2.06, F91 2.09, F97 2.09, F90 2.17", "Sc17": "F51 1.96, F81 2.00, F82 2.02, F80 2.03, F73 2.05, F111 2.05"}, "gap_eV": {"r²SCAN+rVV10": 5.52, "HSE06-D3(BJ)": 7.12}, "dipole_e_Å": 1.14, "positions_Å": "Sc17 3.83 -1.26 11.92; Sc21 11.31 -4.97 15.66; Sc24 7.96 -2.74 15.91; Sc27 4.99 -1.30 15.62; Sc28 2.59 -4.58 16.35; F88 0.06 -0.02 14.17; F90 8.70 -0.74 16.27; F111 3.99 -1.08 13.96"}, {"state": "ScF(NMe₂)₂", "formula": "ScC₄H₁₂N₂F", "bonded_neighbours_Å": {"Sc1": "F2 1.87, N12 1.99, N3 1.99"}, "bader_charges_e": {"Sc1": 1.98, "F2": -0.75, "N3": -1.27, "N12": -1.27}, "homo_lumo_gap_eV": {"r²SCAN+rVV10": 3.08, "HSE06-D3(BJ)": 3.87}, "positions_Å": "Sc1 10.21 9.59 7.61; F2 11.44 10.04 6.27; N3 10.68 8.14 8.89; C4 9.93 7.61 10.01; C5 11.96 7.47 8.75; H6 8.97 8.12 10.12; H7 10.48 7.72 10.96; H8 9.72 6.53 9.89; H9 12.52 7.88 7.90; H10 11.83 6.39 8.57; H11 12.58 7.58 9.64; N12 8.48 10.58 7.67; C13 8.24 11.63 6.70; C14 7.36 10.44 8.57; H15 9.09 11.73 6.02; H16 8.08 12.61 7.18; H17 7.35 11.42 6.08; H18 7.54 9.65 9.31; H19 6.43 10.18 8.03; H20 7.16 11.37 9.13"}, {"state": "ScF₃", "formula": "ScF₃", "bonded_neighbours_Å": {"Sc1": "F3 1.84, F4 1.84, F2 1.84"}, "bader_charges_e": {"Sc1": 2.16, "F4": -0.72}}, {"state": "Ga(NMe₂)₃", "formula": "GaC₆H₁₈N₃", "bonded_neighbours_Å": {"Ga1": "N11 1.81, N20 1.81, N2 1.81"}, "bader_charges_e": {"Ga1": 1.65, "N20": -1.27}}, {"state": "GaF(NMe₂)₂", "formula": "GaC₄H₁₂N₂F", "bonded_neighbours_Å": {"Ga1": "F2 1.76, N3 1.79, N12 1.79"}, "bader_charges_e": {"Ga1": 1.75, "F2": -0.75, "N12": -1.28}}]}, "notes_on_the_results": {"doubts": ["In the surface without its Sc atom and 3 F, 3 atoms that lay over 6 Å from the site have moved by over 0.9 Å, so its energy includes a wider rearrangement, and may depend on the cell.", "Against the bulk crystal the vacancy costs 0.81 eV in r²SCAN+rVV10 but 1.38 in HSE06-D3(BJ), so its form may be peculiar to the former."]}, "run_times": ["r²SCAN+rVV10 relaxation in our DFT code, with the learned potential PET-MAD choosing the steps, 19 runs (116 to 136 atoms): 50 to 413 s each on 16 vCPUs (AMD EPYC, Intel Xeon).", "r²SCAN+rVV10 single point in our DFT code, with a search for lower electronic states, 19 runs (116 to 136 atoms): 88 to 567 s each on 16 vCPUs (AMD EPYC, Intel Xeon, Intel Xeon 6975P-C).", "search for low forms with the learned potential PET-MAD and D3(BJ), 7 runs (116 to 136 atoms): 1,557 to 8,216 s each on 16 vCPUs (AMD EPYC, Intel Xeon).", "search for low forms with the learned potential PET-MAD and D3(BJ) (120 atoms): 2,358 s on 32 vCPUs (AMD EPYC).", "rev-vdW-DF2 single point in our DFT code, with a search for lower electronic states, 5 runs (116 to 136 atoms): 53 to 129 s each on 16 vCPUs (AMD EPYC, Intel Xeon, Intel Xeon 6975P-C).", "RPBE single point in our DFT code, with a search for lower electronic states, 5 runs (116 to 136 atoms): 38 to 118 s each on 16 vCPUs (AMD EPYC, Intel Xeon, Intel Xeon 6975P-C).", "HSE06-D3(BJ) single point in our DFT code, with a search for lower electronic states, 3 runs (120 to 136 atoms): 23 to 30 s each on one H100.", "ωB97M-V single point in our DFT code, with a search for lower electronic states, 2 runs (116 to 120 atoms): 48 to 54 s each on one H200.", "ωB97M-V single point in our DFT code, with a search for lower electronic states, 2 runs (128 to 136 atoms): 65 to 68 s each on one H100.", "search for a molecule's low forms with the learned potential OrbMol-v2, 6 runs (2 to 28 atoms): 13 to 105 s each on 8 vCPUs (AMD EPYC, Intel Xeon).", "r²SCAN+rVV10 relaxation of a molecule in our DFT code, with the learned potential OrbMol-v2 choosing the steps, 6 runs (2 to 28 atoms): 12 to 59 s each on 16 vCPUs (AMD EPYC, Intel Xeon).", "r²SCAN+rVV10 single point of a molecule in our DFT code, with a search for lower electronic states, 3 runs (2 to 10 atoms): 32 to 39 s each on 8 vCPUs (AMD EPYC).", "rev-vdW-DF2 single point of a molecule in our DFT code, with a search for lower electronic states, 3 runs (2 to 10 atoms): 18 to 26 s each on 8 vCPUs (AMD EPYC).", "RPBE single point of a molecule in our DFT code, with a search for lower electronic states, 3 runs (2 to 10 atoms): 9 to 13 s each on 8 vCPUs (AMD EPYC).", "HSE06-D3(BJ) single point of a molecule in our DFT code, with a search for lower electronic states, 3 runs (2 to 10 atoms): 19 to 29 s each on 8 vCPUs (AMD EPYC).", "ωB97M-V single point of a molecule in our DFT code, with a search for lower electronic states, 3 runs (2 to 10 atoms): 60 to 83 s each on 8 vCPUs (AMD EPYC).", "HSE06-D3(BJ) single point in our DFT code, with a search for lower electronic states (116 atoms): 19 s on one H200.", "r²SCAN+rVV10 single point of a molecule in our DFT code, with a search for lower electronic states, 3 runs (20 to 28 atoms): 36 to 120 s each on 16 vCPUs (AMD EPYC, Intel Xeon).", "rev-vdW-DF2 single point of a molecule in our DFT code, with a search for lower electronic states, 3 runs (20 to 28 atoms): 24 to 40 s each on 16 vCPUs (AMD EPYC, Intel Xeon 6975P-C).", "RPBE single point of a molecule in our DFT code, with a search for lower electronic states, 3 runs (20 to 28 atoms): 15 to 33 s each on 16 vCPUs (AMD EPYC).", "HSE06-D3(BJ) single point of a molecule in our DFT code, with a search for lower electronic states (20 atoms): 11 s on one H100.", "ωB97M-V single point of a molecule in our DFT code, with a search for lower electronic states (20 atoms): 22 s on one H100.", "HSE06-D3(BJ) single point in our DFT code, with a search for lower electronic states (116 atoms): 559 s on 16 vCPUs (Intel Xeon).", "ωB97M-V single point in our DFT code, with a search for lower electronic states (116 atoms): 2,511 s on 16 vCPUs (Intel Xeon).", "HSE06-D3(BJ) single point of a molecule in our DFT code, with a search for lower electronic states, 2 runs (20 to 28 atoms): 13 to 15 s each on one H200.", "ωB97M-V single point of a molecule in our DFT code, with a search for lower electronic states, 2 runs (20 to 28 atoms): 17 to 29 s each on one H200.", "r²SCAN+rVV10 single point of the bulk crystal in our DFT code, with a search for lower electronic states (4 atoms): 5 s on 16 vCPUs (AMD EPYC).", "rev-vdW-DF2 single point of the bulk crystal in our DFT code, with a search for lower electronic states (4 atoms): 4 s on 16 vCPUs (AMD EPYC).", "RPBE single point of the bulk crystal in our DFT code, with a search for lower electronic states (4 atoms): 5 s on 16 vCPUs (AMD EPYC).", "HSE06-D3(BJ) single point of the bulk crystal in our DFT code, with a search for lower electronic states (4 atoms): 13 s on one H200.", "ωB97M-V single point of the bulk crystal in our DFT code, with a search for lower electronic states (4 atoms): 16 s on one H200."]}